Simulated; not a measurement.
{"formula": "AgVP2Se6", "space_group": "P1", "property": "magnetic ordering temperature, exchange couplings and magnons", "method": {"name": "r²SCAN+rVV10 fit to collinear orders' energies, with a classical Monte Carlo", "program": "The DFT code and UppASD 6.0.2", "known_error": "On insulators in our tests, it came within a quarter of the measured ordering temperature for 8 of 17, and was mostly too high."}, "notes": ["These values belong to the calculated collinear order, which may well not be the real one, and another order would have others.", "The couplings are from the energies of collinear orders, with the relaxed crystal held. 14 runs were made, in cells of up to 80 atoms. The k-meshes have 12 to 24 points.", "The Curie–Weiss temperature is much rougher than an ordering temperature, and can have the wrong sign where couplings compete.", "A coupling's neighbours are the number of such pairs that an atom of its first site has, on average.", "With the same couplings, quantum spins S would have mean-field and Curie–Weiss temperatures (S + 1)/S times as large as these classical ones.", "The remaining notes are on the crystal's structure and ground state.", "Without a U, the gap in r²SCAN+rVV10 of a compound with moments on an open d shell can be several times too narrow.", "r²SCAN+rVV10 can choose the wrong magnetic order, or give one to a crystal that really has none."], "structure": {"cell": {"a": 6.316, "b": 6.317, "c": 7.021, "alpha": 81.93, "beta": 73.29, "gamma": 60.96}, "sites": [["Ag", "1a", 0, 0, 0], ["V", "1a", 0.6994, 0.7004, 0.9999], ["P", "1a", 0.3045, 0.3453, 0.1646], ["P", "1a", 0.3993, 0.3553, 0.8365], ["Se", "1a", 0.0801, 0.3854, 0.7495], ["Se", "1a", 0.307, 0.9991, 0.2554], ["Se", "1a", 0.4654, 0.6709, 0.7555], ["Se", "1a", 0.5928, 0.3883, 0.2456], ["Se", "1a", 0.7404, 0.0045, 0.7372], ["Se", "1a", 0.9215, 0.6569, 0.2596]], "relaxed_in": "r²SCAN+rVV10", "starting_structure": "a measured one from the Crystallography Open Database"}, "values": {"curie_temperature_K": 35, "mean_field_temperature_K": 53, "curie_weiss_temperature_K": 53, "model_keeps_the_order": true, "magnon_bandwidth_meV": 27, "spin_wave_stiffness_meV_Å2": 73, "exchange_stiffness_pJ_per_m": 0.25, "mean_spins_with_what_they_induce_μB": {"V": 2.0}, "chief_couplings": [{"pair": "V–V", "distance_Å": 6.32, "neighbours": 4, "J_meV": 3.06}, {"pair": "V–V", "distance_Å": 7.02, "neighbours": 2, "J_meV": 0.76}]}, "measured": ["The measured magnetic order is ferromagnetic, on a powder (quoted by Ren and Xiang, Nanomaterials, 2023).", "A real order can be non-collinear, or repeat over a longer distance than any of the few arrangements that are calculated.", "Measured on AgVP2Se6 (C2): Curie temperature 29 K (powder)."], "ground_state": {"method": "r²SCAN+rVV10", "program": "dft", "energy_above_hull_meV_per_atom": 0, "magnetic_order": "ferromagnetic", "kind_of_order_is_decided_in_this_method": false}, "notes_on_the_results": {"notes": ["They are fitted to E = −Σ J e·e over pairs of unit vectors, so a positive J favours parallel spins. There are 7 couplings, out to 8.8 Å, which take in those of longer bonds. Of the couplings, 4 are too small to tell from none, and taken as none. The fit misses the energies by 0.12 meV per spin, where those energies span 14 meV per spin.", "All of one atom's couplings add up to: V +13.7 meV.", "In the model this order is stable against every small turn, so no spiral, canting or other order lies lower.", "The magnons are from linear spin-wave theory without anisotropy. Their stiffness is the geometric mean of three principal values that run from 33 to 180 meV Å².", "The remaining notes are on the crystal's structure and ground state.", "The crystal's relaxation began in space group C2 with 10 atoms in the primitive cell, and didn't keep that symmetry."]}, "run_times": {"this_property": ["r²SCAN+rVV10 single point, 14 runs (spin-polarised): from 3.0 min (40 atoms, 24 k-points) to 29 min (80 atoms, 12 k-points) on 16 vCPUs, summing to 2.4 h.", "UppASD, classical Heisenberg Monte Carlo temperature scan with the model's ground state and spin waves (4 spins and 12 couplings per cell, supercells of some thousands of spins): 15 s on 16 vCPUs (AMD EPYC).", "Together these used 38 vCPU-hours."]}}